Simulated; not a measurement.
{"step": "MoOCl3* → MoOCl2* + Cl*", "face": "β-Mo₂N(001)", "about": "Part of a network of reactions for the thermal atomic layer deposition of Mo2N on itself. The slab was cut from the crystal at rev-vdW-DF2's lattice (a = 4.244, c = 7.987 Å), and is 10.3 Å thick, with its lowest 67% of atoms held and Mo and N outermost. In rev-vdW-DF2 it had the lowest surface energy of 12 endings with the film's own formula, of 8 low-index faces that aren't polar, each in its smallest cell. In rev-vdW-DF2's tests of this slab with Cl, CO and an adatom, a finer k-mesh than the energies' moved an energy of adsorption by up to 0.03 eV (1.3%), a wider cell (where the site was the same) by 0.01 eV (0.4%), and more held layers by 0.01 eV (0.6%), where the percentages are of those energies' mean size. In rev-vdW-DF2 3.5% of the bulk crystal's phonon modes are imaginary, down to 125i cm⁻¹, so it may distort, though this slab didn't. By that functional's static energies this ending would take up more N wherever the film is stable, so a lone fragment here binds to a face that would probably be partly covered. Vibrations are taken on a rigid slab, so by the reduced mass the stretch of a bond to one of its N, other than H's, can be a quarter or more too low. The film is taken to be this form of the crystal, though it may grow in another, or be amorphous.", "method": "Plane-wave PAW DFT in our DFT code. rev-vdW-DF2 made the structures and vibrations, from starts that learned potentials proposed, and r²SCAN+rVV10, optB88-vdW and RPBE are single points on those structures. optB88-vdW is close kin to rev-vdW-DF2, so their agreement shows little, and RPBE has no dispersion, so it binds large fragments too weakly. A star marks what is adsorbed. Each fragment is alone in its cell on a clean face, where a film that grows is crowded and rough. Energies are electronic, with no zero-point energy unless they say so. The slab is Mo72N36, with its lowest 72 atoms held, in a cell of 1.08 nm² by 25 Å, with a dipole correction. Its k-mesh is 2×2 shifted for structures and 3×3 shifted for energies, which are extrapolated from a Gaussian smearing of 0.2 eV. Each energy had a search for lower electronic states. rev-vdW-DF2's also tested for a magnet, and the other methods have spin only where it found one. Wavenumbers are with the slab held still, so by the reduced mass the stretch of a bond to one of its atoms is too low, by up to about half where that atom is much the lighter. Reactants and products are each at their lowest found, and apart, from runs that aren't among those timed here. For a metal complex that any cycle doses, a whole silane, H2, O2, O3 and N2O, that is only among the forms in which it lands from the gas. Free molecules and solids were relaxed in rev-vdW-DF2 too, in cells and meshes of their own, and each method has one cutoff for them and the slab. Atoms count as bonded within 1.22 times the sum of their covalent radii plus 0.1 Å, and hollows of different stacking aren't told apart.", "search": "The learned potential PET-MAD began 18 scans and 40 guesses with the bonds half made, and refined the lowest, which it also tried at 24 other places. Another learned potential climbed from 32 copies of the lowest tops. DFT tried 4 of the lowest paths, and a lower one may exist. Moves between sites and conformers are taken to be faster than the step. One calculator jumped between all these structures, which is the likely cause of any warning on its trajectory's energy.", "known_errors": ["Against 15 barriers of small molecules on Ru, Rh, Ir and NiAl, derived from measurements (three are those of functionals that match molecular beams, one of them RPBE), the mean absolute error was 0.41 eV (46% of the mean size) in rev-vdW-DF2, 0.50 (55%) in r²SCAN+rVV10, 0.35 (39%) in optB88-vdW and 0.16 (18%) in RPBE. On average rev-vdW-DF2 put the 7 from the gas 0.56 eV (77%) too low, the 5 splittings on the surface 0.29 eV (31%) too low and the 3 recombinations 0.28 eV (22%) too high. In rev-vdW-DF2, 29 differences between them of over 0.2 eV (0.87 on average) were 58% off, and 86% had the right sign. So rev-vdW-DF2 missed our pass mark (0.2 eV and 25%, with differences under 50% off and 85% right in sign). RPBE met it. Trends between faces are barely tested. No measured case had a halogen, a precursor or a large ligand, or was on Mo or a silicide.", "In all 26 whole reactions that were checked against tabulated enthalpies (of metal halides, carbonyls and RuO₄), all four methods put the way from the gaseous precursor to the film too far uphill, by a mean 1.6 to 1.9 eV a molecule (47% to 57% of the mean size). Their spread doesn't show this error, and how it's shared among the steps is unknown.", "A random 162 steps were searched again on PET-MAD alone, about three times as hard and from another seed. In rev-vdW-DF2 its top was over 0.1 eV lower (about 14% of a typical barrier) in 24, and that much higher in 11. Only 10 of the lower ones were converged saddles that lead to the products, and those were at most 0.5 eV lower.", "As a test of the program alone, VASP made r²SCAN+rVV10 single points on the same structures for 1099 steps of smaller fragments without spin. Its barriers differed from our DFT code's by a mean 0.004 eV (0.6% of their mean size), and by at most 0.03."], "outcome": "The top is a saddle that was converged on DFT's forces, with a negative curvature along its mode. DFT relaxations from its two sides gave the structures before and after it. Those could stop at 0.05 eV/Å, so either may be a shelf and no true minimum.", "top_above_the_reactants_eV": {"rev-vdW-DF2": 0.41, "r²SCAN+rVV10": 0.22, "optB88-vdW": 0.39, "RPBE": 0.39, "range": "0.19 eV, 54% of their mean size (0.19 eV without RPBE)"}, "top_above_the_free_molecule_eV": {"rev-vdW-DF2": -5.27, "r²SCAN+rVV10": -5.86, "optB88-vdW": -5.26, "RPBE": -3.29, "range": "2.57 eV, 52% of their mean size (0.60 eV without RPBE)", "signs": "agree"}, "reaction_energy_eV": {"rev-vdW-DF2": 0.2, "r²SCAN+rVV10": 0.2, "optB88-vdW": 0.17, "RPBE": 0.19, "range": "0.03 eV, 16% of their mean size (0.03 eV without RPBE)", "signs": "agree"}, "rates": {"about": "By transition-state theory, at kT/h over the highest in free energy of the top and the two sides, with no tunnelling, diffusion or count of equivalent paths. Where two fragments meet, a constant is per site, and is to be multiplied by both coverages. The adsorbate's atoms vibrate harmonically on a rigid slab, with imaginary modes and those under 50 cm⁻¹ raised to that, which understates the entropy of what is loosely bound.", "°C": [200, 300, 400], "forward": {"rev-vdW-DF2_zero_point_change_to_the_top_eV": -0.02, "rev-vdW-DF2_prefactor_over_the_top_at_300_°C_per_s": "1.0e+13", "log10_rate_constant_per_s": {"rev-vdW-DF2": [8.9, 9.6, 10.1], "r²SCAN+rVV10": [10.8, 11.2, 11.5], "optB88-vdW": [9.0, 9.7, 10.2], "RPBE": [9.0, 9.7, 10.2], "range": [1.9, 1.6, 1.4], "range_without_RPBE": [1.9, 1.6, 1.4]}}, "backward": {"rev-vdW-DF2_zero_point_change_to_the_top_eV": 0.0, "rev-vdW-DF2_prefactor_over_the_top_at_300_°C_per_s": "2.0e+12", "log10_rate_constant_per_s": {"rev-vdW-DF2": [10.1, 10.5, 10.8], "r²SCAN+rVV10": [12.0, 12.1, 12.1], "optB88-vdW": [9.9, 10.3, 10.6], "RPBE": [10.1, 10.5, 10.8], "range": [2.1, 1.8, 1.5], "range_without_RPBE": [2.1, 1.8, 1.5]}}, "from_the_gas": {"about": "Of an ideal gas that is trapped at every collision, and then either leaves or takes this step, on 15 sites a nm².", "collisions_per_site_and_s_at_10_Pa": [5500.0, 5000.0, 4600.0], "log10_chance_per_collision": {"rev-vdW-DF2": [0.0, 0.0, 0.0], "r²SCAN+rVV10": [0.0, 0.0, 0.0], "optB88-vdW": [0.0, 0.0, 0.0], "RPBE": [0.0, 0.0, 0.0], "range": [0.0, 0.0, 0.0], "range_without_RPBE": [0.0, 0.0, 0.0]}}}, "in_rev-vdW-DF2": {"apart": {"MoOCl3*": "Mo to 4 Mo; Cl to 1 Mo (×3); O to 1 Mo", "MoOCl2*": "Mo to 4 Mo; Cl to 1 Mo (×2); O to 1 Mo", "Cl*": "Cl to 2 Mo"}, "along_the_path": {"before": {"eV_against_the_top_on_the_structures_mesh": -0.42, "parting_Mo1–Cl3_Å": 2.43, "bonded": "Mo to 4 Mo; Cl to 1 Mo (×3); O to 1 Mo"}, "top": {"eV_against_the_top_on_the_structures_mesh": 0.0, "parting_Mo1–Cl3_Å": 3.16, "bonded": "Mo to 4 Mo; Cl to 1 Mo (×3); O to 1 Mo"}, "after": {"eV_against_the_top_on_the_structures_mesh": -0.19, "parting_Mo1–Cl3_Å": 3.86, "bonded": "Mo to 4 Mo; Cl to 1 Mo (×2); Cl to 2 Mo; O to 1 Mo"}}, "at_the_top": {"bonds_to_the_slab_Å": {"Mo1–Mo(s)": [2.68, 2.73, 2.82, 2.93], "Cl2–Mo(s)": [2.49], "Cl3–Mo(s)": [2.44], "Cl4–Mo(s)": [2.49], "O5–Mo(s)": [2.02]}, "own_bonds_Å": {"Mo1–Cl2": 2.47, "Mo1–Cl4": 2.45, "Mo1–O5": 1.81}, "bader_charge_e": -1.5, "bader_charges_e": {"Mo1": 1.14, "Cl2": -0.55, "Cl3": -0.6, "Cl4": -0.57, "O5": -0.92}, "work_function_eV": {"clean": 4.15, "with_it": 4.7}, "d_band_centre_of_the_bonded_atoms_when_clean_eV": -0.3, "moment_of_the_cell_μB": 0.26, "largest_move_of_a_slab_atom_Å": 0.21, "wavenumbers_cm-1": "107i 77 88 96 107 141 155 180 202 249 252 263 289 411 724", "structure_Å": "Mo1 0.00 0.00 1.61; Cl2 -1.83 1.52 2.27; Cl3 2.32 -2.12 1.98; Cl4 -1.53 -1.82 2.22; O5 1.36 1.18 1.72; Mo(s) 1.44 1.33 -0.29; Mo(s) -1.56 -1.63 -0.26; Mo(s) 1.37 -1.65 -0.22; Mo(s) -1.49 1.32 -0.18"}}, "doubts": ["Some of these results are doubtful; see the notes after them."], "notes_on_the_results": {"doubts": ["The top has a moment in r²SCAN+rVV10 that differs from rev-vdW-DF2's by over 2 μB, so that energy may include the slab's own magnetism.", "On PET-MAD the molecule broke as it landed in 77 of 112 tries, so it probably also has a faster way to split than this one."]}, "run_times": ["a search for a fragment's poses with the learned potential PET-MAD (113 atoms): 3,082 s on 16 vCPUs (Intel Xeon).", "a search for a step's saddles with the learned potential PET-MAD (113 atoms): 693 s on 16 vCPUs (AMD EPYC).", "rev-vdW-DF2 search for a saddle and its ends in our DFT code, with the learned potential PET-MAD choosing the steps, 2 runs (113 atoms): 1,004 to 1,351 s each on 16 vCPUs (AMD EPYC).", "rev-vdW-DF2 relaxation of a slab in our DFT code (108 atoms): 56 s on 16 vCPUs (AMD EPYC).", "rev-vdW-DF2 single point on a slab in our DFT code, with a search for lower electronic states, 2 runs (108 atoms): 35 to 473 s each on 16 vCPUs (AMD EPYC, Intel Xeon).", "r²SCAN+rVV10 single point on a slab in our DFT code, with a search for lower electronic states (108 atoms): 332 s on 16 vCPUs (Intel Xeon).", "optB88-vdW single point on a slab in our DFT code, with a search for lower electronic states (108 atoms): 247 s on 16 vCPUs (Intel Xeon).", "RPBE single point on a slab in our DFT code, with a search for lower electronic states (108 atoms): 180 s on 16 vCPUs (Intel Xeon).", "searches for saddles and their ends with a learned potential, and not DFT (113 atoms): 29 s on one shared H100.", "rev-vdW-DF2 single point on a slab in our DFT code, with a search for lower electronic states (113 atoms): 745 s on 32 vCPUs (Intel Xeon).", "r²SCAN+rVV10 single point on a slab in our DFT code, with a search for lower electronic states (113 atoms): 4,456 s on 32 vCPUs (Intel Xeon).", "optB88-vdW single point on a slab in our DFT code, with a search for lower electronic states (113 atoms): 298 s on 32 vCPUs (AMD EPYC).", "RPBE single point on a slab in our DFT code, with a search for lower electronic states (113 atoms): 356 s on 32 vCPUs (Intel Xeon).", "rev-vdW-DF2 force constants of an adsorbate by finite differences in our DFT code (113 atoms): 4,640 s on 16 vCPUs (Intel Xeon)."]}